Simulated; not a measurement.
{"material": "amorphous SiO₂/largely crystalline HfO₂ with an oxide layer of 50% Ce and 50% Zr", "family": "dipole layers between amorphous silica and largely crystalline hafnia", "design": {"dopant": "Ce", "codopant": "Zr", "share": 50}, "added_cations_1e14_per_cm2": {"Ce": 3.63, "Zr": 3.63}, "method": "Learned potentials made this structure. NEP89 quenched the two films, and PET-MAD relaxed them, and then, with every mass set to 25 u, melted the middle of the stack at 5000 K, held it at 3200 K for 4.5 ps, cooled it to 1400 K in 9 ps and then to 100 K, and relaxed it. r²SCAN at 500 eV (PAW, Γ point, dipole correction) then relaxed it for up to 12 steps, towards 0.12 eV/Å. Atoms tagged 0 stayed where the potentials put them, and those tagged 2 moved as one body. The undoped stacks' and crystalline oxides' values were calculated beforehand in the DFT code, with the same PAW files. A threshold shift is the vacuum step of a blank, which is the same stack with a layer of HfO₂, less this stack's.", "check_against_measurements": "This method missed its check: for six elements, differences between mean shifts were 0.32 V off, where 0.25 was allowed and predicting no change gives 0.44. That supports a large change's direction, and not its size. The other quantities are unchecked. No measured shift was compared for Ce. No measured shift was compared for Zr.", "limits": "There is no silicon channel, gate metal or fixed charge, and the layer was put at the interface by hand. The potentials have no explicit long-range electrostatics. PET-MAD's energies favour large dipoles more than r²SCAN's do, so it probably exaggerates differences between layers. The slab's free faces can set its gap. The melt's height is fixed by an assumed volume for each oxide, which the added thickness mostly repeats.", "note": "This is one small glass. Its step scatters from glass to glass by 0.6 to 1.2 V, depending on the layer, so only the mean of many is a prediction. A state's shares are as the DFT code divides it among the atoms, and another division would give other shares.", "zero_of_the_shifts": "The blank only adds HfO₂ to HfO₂, which should shift nothing, yet its vacuum step lies 0.26 ± 0.05 V from that of the stack with no layer, for an unknown cause. So the zero of these shifts is unsure by about that much, and those from the blank were mostly more negative than the measured ones.", "threshold_shift_of_all_cells_V": {"mean": -0.404, "standard_error": 0.06, "cells": 124, "mean_from_the_stack_with_no_layer": -0.144}, "r2SCAN": {"vacuum_step_hafnia_less_silica_eV": -1.12, "slab_gap_eV": 1.632, "highest_filled_state_shares": {"Si": 0.0, "O": 0.95, "Hf": 0.04, "Ce": 0.0, "Zr": 0.0}, "lowest_empty_state_shares": {"Si": 0.0, "O": 0.03, "Hf": 0.0, "Ce": 0.96, "Zr": 0.0}, "threshold_shift_V": -0.732, "largest_force_left_eV_per_angstrom": 0.072, "dopants": {"Ce": {"effective_coordination_number": 4.97, "oxygen_bond_angstrom": 2.223, "share_of_its_oxygens_on_Si": 0.5, "share_of_its_oxygens_on_Hf": 0.5}, "Zr": {"effective_coordination_number": 5.39, "oxygen_bond_angstrom": 2.091, "share_of_its_oxygens_on_Si": 0.25, "share_of_its_oxygens_on_Hf": 0.7}}, "Si_O_Si_bridges": 41, "oxygens_on_one_Si": 14, "O_O_bonds": 0}, "structure_from_the_learned_potentials": {"cell_angstrom": [10.5, 10.5, 29.0], "elements": "Si Si Si O O O O O Si O O O O O O O O O Si O Si O O O Si O O O O O Si O Si O O Si Si O Si Si Si O O O Si O O O Si O O Si O Si Si O O O O O O O O Si O O O Si Si O Si Si Hf O O Hf Hf O Hf O O O O O O Hf O Hf O Hf Hf O O Hf Hf O O O O Hf O O Hf O O O O Hf Hf Hf O Hf O O O O O Hf O O O O O Hf O Hf Hf O Hf O O O Hf O Hf O O O O O Hf O O O Ce O O O Zr O O O O O O O O O Ce O O Zr O Zr Ce Zr O Ce", "tags": "101000110010010110110100101010110101100011110110011011010001100101011000122122212221121222221212122211121121112211112121112121221111222221211121111111111111111111111111", "positions_angstrom": [[5.646, 9.396, 10.597], [5.356, 6.507, 5.744], [5.48, 1.627, 9.101], [4.18, 5.397, 5.583], [1.628, 4.806, 5.511], [1.114, 8.47, 7.678], [4.399, 2.305, 10.135], [4.398, 5.154, 10.096], [8.049, 5.33, 5.955], [6.78, 2.412, 8.408], [4.663, 4.374, 12.784], [6.089, 2.103, 5.892], [2.906, 4.525, 7.807], [2.36, 7.137, 12.859], [0.042, 10.028, 5.879], [6.756, 9.141, 11.779], [4.216, 9.6, 11.34], [6.75, 5.894, 5.15], [3.166, 5.549, 9.064], [8.262, 4.388, 13.532], [1.043, 8.726, 6.085], [5.551, 8.123, 9.612], [2.514, 9.02, 5.526], [9.442, 9.755, 8.212], [0.487, 1.85, 9.357], [4.476, 9.098, 7.43], [0.645, 8.94, 10.316], [7.927, 3.803, 6.464], [8.848, 7.487, 13.321], [8.487, 1.21, 6.661], [4.321, 4.231, 14.385], [1.936, 1.384, 9.899], [0.017, 8.71, 8.835], [0.358, 3.445, 9.677], [3.513, 2.834, 5.87], [3.343, 6.987, 14.123], [5.397, 4.688, 11.327], [0.571, 7.324, 5.425], [4.574, 1.642, 6.243], [4.758, 7.742, 8.264], [2.98, 2.136, 10.89], [7.6, 9.928, 14.342], [6.028, 0.255, 9.78], [1.541, 3.993, 16.951], [0.358, 5.767, 5.864], [6.603, 2.033, 16.241], [0.119, 0.075, 12.528], [5.62, 6.753, 7.326], [9.351, 6.058, 8.39], [1.813, 5.662, 9.932], [8.752, 5.005, 9.443], [4.083, 9.208, 5.849], [6.546, 5.815, 11.681], [1.107, 4.456, 10.741], [9.804, 0.37, 7.083], [9.632, 7.393, 9.203], [4.896, 7.964, 5.124], [0.142, 5.61, 7.485], [4.504, 1.344, 7.848], [6.414, 3.467, 10.971], [2.306, 3.545, 11.356], [0.369, 1.413, 7.788], [4.37, 0.25, 5.425], [6.979, 10.319, 12.907], [9.456, 5.36, 5.129], [0.062, 5.204, 11.719], [3.315, 7.041, 8.43], [9.594, 1.102, 11.865], [3.993, 10.494, 12.691], [8.207, 6.273, 7.276], [3.06, 4.377, 6.184], [7.349, 2.369, 6.872], [8.015, 10.483, 19.765], [9.933, 5.237, 23.819], [6.437, 8.044, 23.875], [4.688, 5.399, 19.686], [1.187, 9.195, 23.444], [9.935, 10.486, 23.82], [8.184, 3.944, 23.448], [9.27, 2.542, 16.069], [1.185, 7.725, 22.053], [1.184, 5.2, 21.861], [2.934, 5.237, 23.815], [9.92, 10.426, 15.451], [1.316, 6.254, 18.222], [2.935, 1.361, 22.345], [4.237, 2.348, 17.647], [8.187, 9.194, 23.448], [6.432, 2.794, 23.876], [6.434, 1.358, 22.35], [1.185, 3.945, 23.443], [8.183, 2.473, 22.062], [8.521, 6.787, 18.324], [2.936, 6.611, 22.345], [1.483, 4.979, 19.797], [4.694, 10.45, 21.862], [8.388, 1.091, 18.095], [2.936, 8.047, 23.87], [4.69, 5.201, 21.863], [4.686, 3.944, 23.445], [5.204, 5.725, 17.78], [2.961, 6.395, 20.242], [2.89, 9.031, 16.958], [8.186, 7.724, 22.059], [9.834, 9.39, 19.542], [8.001, 9.31, 16.826], [8.184, 5.197, 21.865], [2.464, 2.287, 16.425], [10.335, 7.703, 18.577], [8.068, 0.703, 16.088], [4.688, 7.725, 22.057], [9.933, 1.358, 22.348], [2.854, 1.096, 20.187], [6.513, 6.231, 20.182], [0.126, 5.212, 14.856], [4.709, 8.992, 17.453], [8.184, 10.448, 21.865], [8.33, 5.312, 19.63], [6.434, 5.235, 23.822], [10.466, 7.532, 16.53], [10.079, 6.45, 20.236], [7.579, 7.074, 15.657], [1.184, 10.45, 21.861], [1.037, 0.243, 19.652], [9.938, 8.046, 23.871], [4.536, 2.105, 19.609], [4.689, 9.195, 23.446], [1.183, 2.474, 22.054], [9.178, 8.436, 15.157], [3.178, 1.338, 12.266], [6.335, 1.204, 20.183], [10.136, 4.052, 19.477], [6.436, 6.608, 22.349], [4.686, 2.475, 22.056], [9.934, 6.609, 22.347], [6.436, 10.485, 23.824], [2.936, 10.487, 23.814], [7.926, 4.022, 18.051], [2.933, 2.797, 23.869], [6.91, 8.963, 19.368], [6.048, 3.674, 17.162], [3.027, 9.807, 13.758], [9.936, 2.796, 23.873], [9.88, 1.348, 20.191], [6.939, 6.291, 13.842], [3.132, 5.382, 14.666], [0.516, 8.568, 14.134], [3.149, 3.847, 19.756], [1.144, 0.079, 14.306], [9.882, 2.591, 12.479], [4.904, 7.26, 13.974], [0.996, 1.568, 18.074], [1.101, 2.117, 14.75], [9.758, 1.226, 10.248], [2.4, 0.23, 16.149], [5.734, 3.689, 19.335], [5.667, 4.586, 15.26], [2.688, 7.538, 15.598], [6.543, 7.817, 17.669], [5.496, 0.44, 13.177], [3.705, 2.892, 14.987], [9.714, 2.6, 18.139], [8.019, 0.869, 12.207], [1.381, 5.865, 16.177], [8.4, 4.159, 11.301], [9.954, 3.445, 14.395], [1.654, 9.09, 18.529], [0.39, 7.728, 12.158]]}, "structure_after_r2SCAN": {"cell_angstrom": [10.5, 10.5, 29.0], "elements": "Si Si Si O O O O O Si O O O O O O O O O Si O Si O O O Si O O O O O Si O Si O O Si Si O Si Si Si O O O Si O O O Si O O Si O Si Si O O O O O O O O Si O O O Si Si O Si Si Hf O O Hf Hf O Hf O O O O O O Hf O Hf O Hf Hf O O Hf Hf O O O O Hf O O Hf O O O O Hf Hf Hf O Hf O O O O O Hf O O O O O Hf O Hf Hf O Hf O O O Hf O Hf O O O O O Hf O O O Ce O O O Zr O O O O O O O O O Ce O O Zr O Zr Ce Zr O Ce", "tags": "101000110010010110110100101010110101100011110110011011010001100101011000122122212221121222221212122211121121112211112121112121221111222221211121111111111111111111111111", "positions_angstrom": [[5.704, 9.378, 10.546], [5.356, 6.507, 5.744], [5.504, 1.585, 9.091], [4.18, 5.397, 5.583], [1.628, 4.806, 5.511], [1.114, 8.47, 7.678], [4.435, 2.14, 10.213], [4.471, 5.164, 9.956], [8.049, 5.33, 5.955], [6.78, 2.412, 8.408], [4.703, 4.624, 12.61], [6.089, 2.103, 5.892], [2.906, 4.525, 7.807], [2.538, 7.242, 12.682], [0.042, 10.028, 5.879], [6.812, 9.172, 11.74], [4.275, 9.607, 11.282], [6.75, 5.894, 5.15], [3.178, 5.555, 9.038], [8.393, 4.611, 13.378], [1.043, 8.726, 6.085], [5.573, 8.083, 9.606], [2.514, 9.02, 5.526], [9.442, 9.755, 8.212], [0.524, 1.879, 9.316], [4.476, 9.098, 7.43], [0.692, 8.979, 10.269], [7.927, 3.803, 6.464], [9.002, 7.706, 13.098], [8.487, 1.21, 6.661], [4.472, 4.48, 14.208], [1.934, 1.34, 9.89], [0.017, 8.71, 8.835], [0.485, 3.475, 9.605], [3.513, 2.834, 5.87], [3.512, 7.234, 13.96], [5.477, 4.803, 11.188], [0.571, 7.324, 5.425], [4.574, 1.642, 6.243], [4.758, 7.742, 8.264], [2.983, 2.046, 10.898], [7.733, 10.123, 14.182], [6.101, 0.197, 9.687], [1.5, 4.216, 16.648], [0.358, 5.767, 5.864], [6.813, 2.311, 15.994], [0.15, 0.161, 12.338], [5.62, 6.753, 7.326], [9.351, 6.058, 8.39], [1.877, 5.664, 9.987], [8.821, 4.962, 9.412], [4.083, 9.208, 5.849], [6.67, 5.895, 11.475], [1.191, 4.414, 10.744], [9.804, 0.37, 7.083], [9.647, 7.386, 9.222], [4.896, 7.964, 5.124], [0.142, 5.61, 7.485], [4.504, 1.344, 7.848], [6.394, 3.501, 10.904], [2.377, 3.48, 11.355], [0.369, 1.413, 7.788], [4.37, 0.25, 5.425], [7.033, 10.436, 12.777], [9.456, 5.36, 5.129], [0.165, 5.08, 11.785], [3.315, 7.041, 8.43], [9.592, 1.169, 11.739], [4.085, 10.459, 12.653], [8.207, 6.273, 7.276], [3.06, 4.377, 6.184], [7.349, 2.369, 6.872], [8.258, 10.837, 19.45], [10.175, 5.607, 23.494], [6.678, 8.414, 23.55], [4.918, 5.731, 19.374], [1.428, 9.565, 23.118], [10.177, 10.857, 23.495], [8.426, 4.314, 23.123], [9.486, 2.848, 15.749], [1.427, 8.095, 21.728], [1.425, 5.57, 21.536], [3.176, 5.607, 23.49], [10.127, 10.719, 15.116], [1.52, 6.567, 17.935], [3.177, 1.731, 22.02], [4.418, 2.676, 17.363], [8.429, 9.564, 23.123], [6.674, 3.164, 23.55], [6.676, 1.728, 22.025], [1.426, 4.315, 23.118], [8.424, 2.843, 21.736], [8.738, 7.115, 18.033], [3.178, 6.981, 22.02], [1.717, 5.318, 19.51], [4.935, 10.82, 21.537], [8.674, 1.445, 17.795], [3.178, 8.417, 23.545], [4.932, 5.571, 21.538], [4.927, 4.315, 23.12], [5.447, 6.076, 17.477], [3.196, 6.741, 19.914], [3.116, 9.356, 16.612], [8.427, 8.094, 21.734], [10.07, 9.734, 19.259], [8.316, 9.614, 16.616], [8.426, 5.568, 21.54], [2.614, 2.563, 16.18], [10.553, 8.047, 18.292], [8.314, 1.026, 15.845], [4.929, 8.095, 21.732], [10.174, 1.729, 22.023], [3.078, 1.442, 19.869], [6.742, 6.579, 19.854], [0.285, 5.61, 14.52], [4.931, 9.341, 17.094], [8.426, 10.818, 21.54], [8.562, 5.647, 19.327], [6.676, 5.605, 23.497], [10.634, 7.813, 16.266], [10.308, 6.805, 19.929], [7.744, 7.385, 15.402], [1.425, 10.82, 21.536], [1.273, 0.553, 19.35], [10.18, 8.416, 23.546], [4.762, 2.425, 19.312], [4.93, 9.565, 23.121], [1.424, 2.844, 21.729], [9.362, 8.717, 14.92], [3.052, 1.191, 12.288], [6.595, 1.567, 19.859], [10.363, 4.406, 19.19], [6.678, 6.978, 22.024], [4.927, 2.845, 21.731], [10.176, 6.98, 22.022], [6.677, 10.855, 23.499], [3.178, 10.857, 23.489], [8.16, 4.351, 17.751], [3.175, 3.167, 23.544], [7.12, 9.333, 19.092], [6.287, 3.968, 16.891], [3.235, 9.732, 13.788], [10.177, 3.166, 23.547], [10.144, 1.708, 19.873], [7.098, 6.547, 13.606], [3.312, 5.625, 14.552], [0.708, 8.76, 13.913], [3.371, 4.187, 19.438], [1.337, 0.346, 14.006], [9.876, 2.63, 12.389], [5.072, 7.49, 13.774], [1.23, 1.846, 17.767], [1.307, 2.386, 14.432], [9.723, 1.336, 10.132], [2.555, 0.562, 15.853], [5.955, 4.017, 19.025], [5.852, 4.852, 15.008], [2.854, 7.752, 15.425], [6.764, 8.14, 17.412], [5.55, 0.55, 13.04], [3.886, 3.114, 14.746], [10.011, 2.976, 17.822], [7.998, 0.981, 11.994], [1.504, 6.154, 15.925], [8.398, 4.113, 11.247], [10.221, 3.765, 14.121], [1.887, 9.415, 18.192], [0.518, 7.712, 12.069]]}, "run_times": ["melt and quench of 2 cells with the learned potential PET-MAD, 64 runs (168 atoms): 3,961 to 6,236 s each on 4 vCPUs (AMD EPYC, Intel Xeon).", "r²SCAN relaxation, 126 runs (168 atoms): 419 to 7,261 s each on 16 vCPUs (AMD EPYC, Intel Xeon).", "HSE06 single point, 4 runs (168 atoms): 572 to 2,660 s each on 16 vCPUs (AMD EPYC, Intel Xeon).", "r²SCAN relaxation, with no result as it passed its time limit: 21,604 s on 16 vCPUs (AMD EPYC)."]}